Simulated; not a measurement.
{"material": "amorphous SiO₂/largely crystalline HfO₂ with an oxide layer of 75% Sc and 25% In", "family": "dipole layers between amorphous silica and largely crystalline hafnia", "design": {"dopant": "Sc", "codopant": "In", "share": 25}, "added_cations_1e14_per_cm2": {"In": 1.81, "Sc": 5.44}, "method": "Learned potentials made this structure. NEP89 quenched the two films, and PET-MAD relaxed them, and then, with every mass set to 25 u, melted the middle of the stack at 5000 K, held it at 3200 K for 4.5 ps, cooled it to 1400 K in 9 ps and then to 100 K, and relaxed it. r²SCAN at 500 eV (PAW, Γ point, dipole correction) then relaxed it for up to 12 steps, towards 0.12 eV/Å. Atoms tagged 0 stayed where the potentials put them, and those tagged 2 moved as one body. The undoped stacks' and crystalline oxides' values were calculated beforehand in the DFT code, with the same PAW files. A threshold shift is the vacuum step of a blank, which is the same stack with a layer of HfO₂, less this stack's.", "check_against_measurements": "This method missed its check: for six elements, differences between mean shifts were 0.32 V off, where 0.25 was allowed and predicting no change gives 0.44. That supports a large change's direction, and not its size. The other quantities are unchecked. No measured shift was compared for In. Measured with Sc alone, in other stacks: −0.05 V for a whole film of its oxide, with fixed charge taken out (Adachi et al., ECS Transactions 11(4), 157, 2007).", "limits": "There is no silicon channel, gate metal or fixed charge, and the layer was put at the interface by hand. The potentials have no explicit long-range electrostatics. PET-MAD's energies favour large dipoles more than r²SCAN's do, so it probably exaggerates differences between layers. The slab's free faces can set its gap. The melt's height is fixed by an assumed volume for each oxide, which the added thickness mostly repeats.", "note": "This is one small glass. Its step scatters from glass to glass by 0.6 to 1.2 V, depending on the layer, so only the mean of many is a prediction. A state's shares are as the DFT code divides it among the atoms, and another division would give other shares.", "zero_of_the_shifts": "The blank only adds HfO₂ to HfO₂, which should shift nothing, yet its vacuum step lies 0.26 ± 0.05 V from that of the stack with no layer, for an unknown cause. So the zero of these shifts is unsure by about that much, and those from the blank were mostly more negative than the measured ones. This layer's mean shift is negative from the blank and positive from the stack with no layer, so the calculation doesn't show which way it moves a threshold.", "threshold_shift_of_all_cells_V": {"mean": -0.006, "standard_error": 0.071, "cells": 124, "mean_from_the_stack_with_no_layer": 0.261}, "r2SCAN": {"vacuum_step_hafnia_less_silica_eV": -2.03, "slab_gap_eV": 3.454, "highest_filled_state_shares": {"O": 0.95, "Si": 0.04, "Hf": 0.0, "Sc": 0.01, "In": 0.0}, "lowest_empty_state_shares": {"O": 0.5, "Si": 0.03, "Hf": 0.11, "Sc": 0.18, "In": 0.18}, "threshold_shift_V": 0.471, "largest_force_left_eV_per_angstrom": 0.088, "dopants": {"In": {"effective_coordination_number": 4.53, "oxygen_bond_angstrom": 2.132, "share_of_its_oxygens_on_Si": 0.6, "share_of_its_oxygens_on_Hf": 0.5}, "Sc": {"effective_coordination_number": 4.53, "oxygen_bond_angstrom": 2.049, "share_of_its_oxygens_on_Si": 0.52, "share_of_its_oxygens_on_Hf": 0.56}}, "Si_O_Si_bridges": 40, "oxygens_on_one_Si": 16, "O_O_bonds": 0}, "structure_from_the_learned_potentials": {"cell_angstrom": [10.5, 10.5, 29.0], "elements": "O O Si O O O O Si Si O O Si O O O Si O O Si Si Si O O Si O O O Si O O Si Si O O O O O Si Si O O O Si Si O O Si O O Si O O O O O O O O O Si O Si Si O O O O Si Si O O Si O Hf O Hf O Hf Hf O O Hf Hf O O O O Hf O O O O O O O Hf O Hf O Hf O Hf O O Hf O O Hf O O O Hf O Hf O O O O O Hf O O O Hf O O O O Hf Hf O Hf Hf Hf O O O Hf O O O O O Hf O O O O O Sc In Sc O Sc O O Sc In Sc O O Sc O O", "tags": "01110100010100111001001000001100110001001010111011101010000110101111011111221112112122221122211211111212211122222222111112111212122112122221122211111111111111111111", "positions_angstrom": [[2.293, 9.936, 7.456], [7.574, 0.176, 10.589], [5.008, 7.886, 14.883], [2.823, 5.232, 11.058], [10.026, 10.475, 7.661], [8.857, 8.687, 12.042], [7.614, 9.796, 6.352], [3.198, 8.731, 6.861], [0.568, 2.601, 8.929], [4.148, 1.658, 13.171], [9.346, 1.275, 5.564], [3.801, 1.392, 11.565], [1.461, 1.271, 8.936], [9.196, 4.045, 5.695], [8.281, 0.406, 13.183], [6.934, 5.894, 9.895], [4.326, 4.815, 13.091], [6.15, 9.936, 8.508], [1.002, 10.329, 8.355], [5.683, 5.751, 12.698], [3.392, 6.002, 7.738], [3.493, 7.612, 8.014], [6.793, 4.798, 13.355], [0.441, 7.893, 6.061], [5.853, 1.203, 6.546], [0.282, 7.858, 7.703], [1.754, 5.787, 7.804], [6.083, 5.442, 7.003], [8.04, 6.992, 10.156], [4.969, 0.505, 10.828], [0.398, 6.431, 8.513], [9.341, 2.633, 6.485], [5.486, 7.155, 13.505], [3.744, 2.816, 10.741], [2.081, 8.043, 5.789], [0.166, 2.857, 7.387], [4.703, 9.292, 6.38], [3.06, 4.069, 9.947], [6.062, 10.117, 6.891], [10.09, 9.16, 5.48], [6.663, 1.802, 14.328], [6.029, 2.026, 9.007], [1.44, 3.459, 14.625], [9.2, 10.286, 6.256], [1.035, 9.459, 9.722], [1.607, 3.694, 9.44], [1.1, 10.124, 11.197], [9.614, 5.577, 7.917], [9.351, 4.917, 11.94], [7.995, 2.003, 13.374], [9.798, 2.887, 9.969], [6.267, 6.156, 8.446], [0.569, 7.446, 15.209], [4.55, 5.86, 6.536], [2.379, 0.598, 11.506], [10.116, 6.56, 5.549], [7.469, 5.895, 6.23], [5.995, 3.833, 7.007], [8.076, 2.392, 7.464], [6.207, 0.536, 9.747], [10.166, 0.389, 11.386], [9.087, 5.544, 6.341], [8.744, 3.711, 10.915], [3.85, 4.76, 8.707], [5.474, 9.466, 14.823], [1.88, 3.64, 13.054], [4.446, 2.208, 16.17], [2.718, 4.998, 12.622], [6.465, 2.39, 7.489], [5.796, 5.967, 11.111], [0.457, 6.579, 10.069], [8.692, 10.23, 11.72], [4.818, 10.154, 17.582], [5.982, 8.525, 18.027], [4.626, 0.593, 21.511], [8.118, 1.855, 23.09], [3.399, 7.632, 15.077], [1.105, 5.651, 19.122], [3.168, 3.507, 17.425], [6.364, 3.006, 23.518], [4.566, 7.485, 18.878], [1.086, 9.301, 19.203], [9.864, 4.44, 21.987], [1.191, 3.586, 18.139], [4.625, 5.843, 21.505], [9.871, 0.564, 23.464], [1.114, 0.598, 21.506], [4.62, 7.102, 23.087], [9.848, 6.498, 18.08], [1.643, 7.467, 19.352], [9.873, 8.256, 23.517], [8.121, 8.571, 21.703], [4.622, 8.57, 21.698], [2.237, 10.077, 15.05], [3.228, 2.088, 18.912], [4.618, 1.855, 23.09], [6.4, 4.762, 19.968], [4.658, 5.654, 19.428], [4.872, 4.351, 17.884], [8.068, 0.701, 19.303], [7.791, 1.09, 17.212], [1.115, 1.855, 23.088], [9.078, 2.801, 14.246], [1.115, 3.322, 21.697], [1.117, 7.106, 23.083], [2.881, 4.736, 19.869], [9.714, 9.752, 19.831], [0.723, 0.255, 16.174], [6.374, 0.564, 23.461], [4.618, 3.317, 21.695], [2.867, 5.813, 23.449], [9.87, 9.692, 21.99], [8.113, 5.848, 21.506], [2.866, 4.436, 21.984], [8.115, 3.321, 21.699], [1.109, 5.846, 21.503], [0.443, 4.7, 15.013], [0.583, 8.955, 17.292], [6.274, 4.073, 15.76], [9.511, 7.815, 16.567], [1.04, 0.746, 18.129], [2.868, 8.253, 23.515], [2.899, 9.96, 19.887], [4.552, 0.636, 19.317], [10.001, 4.623, 19.933], [6.368, 5.813, 23.463], [7.94, 2.654, 11.886], [6.368, 8.254, 23.52], [1.99, 6.075, 15.569], [6.373, 9.688, 21.992], [8.126, 0.597, 21.508], [0.932, 2.206, 19.483], [8.232, 5.423, 19.289], [6.366, 4.44, 21.989], [6.284, 1.81, 19.211], [9.865, 3.007, 23.517], [2.868, 0.564, 23.457], [8.119, 7.103, 23.091], [2.867, 3.004, 23.515], [2.423, 5.649, 17.429], [9.518, 2.004, 19.537], [1.12, 8.572, 21.693], [9.864, 5.814, 23.459], [2.871, 9.688, 21.99], [5.647, 7.258, 16.22], [6.458, 9.722, 19.704], [7.863, 4.237, 17.765], [7.121, 6.782, 18.346], [2.126, 6.262, 13.402], [7.685, 10.458, 15.551], [8.917, 4.826, 14.06], [6.522, 2.804, 17.369], [1.175, 2.049, 15.304], [9.547, 7.002, 11.303], [8.514, 6.352, 15.43], [2.818, 4.092, 15.371], [1.799, 8.409, 13.918], [4.107, 0.493, 15.07], [6.949, 5.711, 16.526], [7.619, 4.407, 9.978], [7.762, 8.882, 16.847], [5.253, 3.266, 14.346], [9.607, 9.961, 15.411], [1.2, 8.869, 12.203]]}, "structure_after_r2SCAN": {"cell_angstrom": [10.5, 10.5, 29.0], "elements": "O O Si O O O O Si Si O O Si O O O Si O O Si Si Si O O Si O O O Si O O Si Si O O O O O Si Si O O O Si Si O O Si O O Si O O O O O O O O O Si O Si Si O O O O Si Si O O Si O Hf O Hf O Hf Hf O O Hf Hf O O O O Hf O O O O O O O Hf O Hf O Hf O Hf O O Hf O O Hf O O O Hf O Hf O O O O O Hf O O O Hf O O O O Hf Hf O Hf Hf Hf O O O Hf O O O O O Hf O O O O O Sc In Sc O Sc O O Sc In Sc O O Sc O O", "tags": "01110100010100111001001000001100110001001010111011101010000110101111011111221112112122221122211211111212211122222222111112111212122112122221122211111111111111111111", "positions_angstrom": [[2.293, 9.936, 7.456], [7.555, 0.212, 10.575], [5.117, 7.993, 14.753], [2.87, 5.292, 10.978], [10.026, 10.475, 7.661], [8.783, 8.722, 12.046], [7.614, 9.796, 6.352], [3.198, 8.731, 6.861], [0.568, 2.601, 8.929], [4.173, 1.693, 13.156], [9.346, 1.275, 5.564], [3.789, 1.398, 11.57], [1.461, 1.271, 8.936], [9.196, 4.045, 5.695], [8.263, 0.477, 13.144], [7.003, 5.941, 9.855], [4.397, 4.908, 13.004], [6.15, 9.936, 8.508], [1.002, 10.329, 8.355], [5.774, 5.814, 12.619], [3.392, 6.002, 7.738], [3.493, 7.612, 8.014], [6.88, 4.85, 13.251], [0.441, 7.893, 6.061], [5.853, 1.203, 6.546], [0.282, 7.858, 7.703], [1.754, 5.787, 7.804], [6.083, 5.442, 7.003], [8.132, 7.021, 10.088], [4.94, 0.504, 10.814], [0.398, 6.431, 8.513], [9.341, 2.633, 6.485], [5.614, 7.217, 13.42], [3.714, 2.813, 10.738], [2.081, 8.043, 5.789], [0.166, 2.857, 7.387], [4.703, 9.292, 6.38], [3.057, 4.068, 9.93], [6.062, 10.117, 6.891], [10.09, 9.16, 5.48], [6.701, 1.904, 14.295], [6.029, 2.026, 9.007], [1.54, 3.568, 14.54], [9.2, 10.286, 6.256], [1.024, 9.465, 9.717], [1.598, 3.7, 9.444], [1.067, 10.138, 11.185], [9.614, 5.577, 7.917], [9.399, 4.964, 11.878], [8.011, 2.087, 13.312], [9.803, 2.89, 9.956], [6.267, 6.156, 8.446], [0.683, 7.563, 15.102], [4.55, 5.86, 6.536], [2.373, 0.565, 11.548], [10.116, 6.56, 5.549], [7.469, 5.895, 6.23], [5.995, 3.833, 7.007], [8.076, 2.392, 7.464], [6.184, 0.541, 9.741], [10.143, 0.417, 11.368], [9.087, 5.544, 6.341], [8.774, 3.762, 10.87], [3.85, 4.76, 8.707], [5.572, 9.559, 14.647], [1.959, 3.734, 12.968], [4.532, 2.352, 16.094], [2.791, 5.091, 12.537], [6.465, 2.39, 7.489], [5.861, 6.054, 11.045], [0.489, 6.582, 10.065], [8.665, 10.258, 11.695], [4.931, 10.319, 17.372], [6.126, 8.686, 17.866], [4.731, 0.809, 21.338], [8.223, 2.071, 22.916], [3.514, 7.715, 14.958], [1.205, 5.824, 18.954], [3.294, 3.656, 17.312], [6.469, 3.222, 23.345], [4.74, 7.659, 18.744], [1.202, 9.443, 19.057], [9.969, 4.656, 21.814], [1.309, 3.742, 18.004], [4.73, 6.059, 21.332], [9.976, 0.78, 23.291], [1.22, 0.814, 21.333], [4.725, 7.318, 22.914], [10.002, 6.63, 17.905], [1.816, 7.626, 19.17], [9.979, 8.472, 23.343], [8.226, 8.787, 21.53], [4.728, 8.786, 21.525], [2.341, 10.16, 14.957], [3.36, 2.246, 18.791], [4.724, 2.071, 22.916], [6.503, 4.988, 19.796], [4.74, 5.82, 19.26], [5.003, 4.518, 17.732], [8.191, 0.865, 19.113], [7.939, 1.25, 17.052], [1.221, 2.072, 22.915], [9.128, 2.837, 14.184], [1.22, 3.538, 21.524], [1.222, 7.322, 22.91], [2.984, 4.89, 19.714], [9.82, 9.919, 19.666], [0.823, 0.363, 16.033], [6.48, 0.781, 23.288], [4.723, 3.533, 21.522], [2.973, 6.029, 23.276], [9.976, 9.908, 21.817], [8.219, 6.064, 21.333], [2.972, 4.652, 21.811], [8.221, 3.537, 21.526], [1.215, 6.062, 21.33], [0.53, 4.799, 14.919], [0.636, 9.097, 17.175], [6.33, 4.202, 15.607], [9.599, 7.943, 16.405], [1.186, 0.888, 17.982], [2.973, 8.469, 23.342], [3.016, 10.138, 19.718], [4.67, 0.791, 19.148], [10.103, 4.8, 19.771], [6.474, 6.029, 23.29], [7.949, 2.713, 11.83], [6.473, 8.471, 23.347], [2.093, 6.193, 15.464], [6.479, 9.904, 21.819], [8.231, 0.814, 21.335], [1.045, 2.349, 19.33], [8.345, 5.587, 19.106], [6.472, 4.656, 21.816], [6.395, 1.967, 19.022], [9.971, 3.223, 23.343], [2.973, 0.78, 23.284], [8.225, 7.319, 22.918], [2.972, 3.22, 23.342], [2.589, 5.788, 17.306], [9.63, 2.168, 19.362], [1.226, 8.788, 21.52], [9.97, 6.03, 23.286], [2.976, 9.904, 21.817], [5.75, 7.415, 16.114], [6.557, 9.901, 19.539], [7.953, 4.394, 17.601], [7.331, 6.992, 18.144], [2.207, 6.365, 13.307], [7.81, 10.587, 15.376], [8.996, 4.871, 13.996], [6.642, 2.931, 17.176], [1.289, 2.167, 15.231], [9.598, 7.075, 11.29], [8.595, 6.466, 15.294], [2.926, 4.221, 15.251], [1.91, 8.503, 13.799], [4.234, 0.554, 15.117], [7.006, 5.837, 16.376], [7.649, 4.443, 9.932], [7.876, 9.058, 16.684], [5.259, 3.349, 14.246], [9.732, 10.068, 15.24], [1.077, 8.848, 12.155]]}, "run_times": ["melt and quench of 2 cells with the learned potential PET-MAD, 64 runs (164 atoms): 2,433 to 5,319 s each on 4 vCPUs (AMD EPYC, Intel Xeon).", "r²SCAN relaxation, 126 runs (164 atoms): 102 to 1,076 s each on 16 vCPUs (AMD EPYC, Intel Xeon).", "HSE06 single point, 4 runs (164 atoms): 652 to 1,494 s each on 16 vCPUs (AMD EPYC, Intel Xeon)."]}